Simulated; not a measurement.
{"formula": "Li6AmO6", "space_group": "R-3m", "property": "magnetic ground state among collinear orders", "method": {"name": "r²SCAN", "program": "dft", "known_error": "On compounds of Ce, Yb and the actinides in our tests, it told rightly whether a magnet has a net moment or is an antiferromagnet in 29 of 41, and gave moments to 30 of 43 that have no magnetic order."}, "notes": ["The moments are spins alone, and a site's is that within a sphere whose radius is about 0.4 of its atom's shortest bond.", "The values with spin–orbit coupling rest on a further run, with no atom moved and the spins started along c. All the others leave it out.", "Nearly all the compounds of Am from which the hull is built are copies of like elements' compounds, so a missing competing phase is likelier than usual.", "A partly filled 5f shell has several states in r²SCAN, and a calculation can end in one that is up to 0.1 eV per atom above the lowest, with another gap and another ranking of the magnetic orders. In our tests against measurement, r²SCAN bound trivalent americium too weakly, by about 0.8 eV for each Am atom, and tetravalent by 0.4. So it can make americium divalent where it really isn't.", "The moments on americium are the spins alone, without the orbital moment, which opposes the spin and is usually as large or larger. The real moments on americium, and their order, may be quite different, or they may vanish.", "r²SCAN puts the filled 5f levels of americium too high and the empty ones too low, so the real gap may be much wider than r²SCAN's, as it was by 1.5 to 2 eV in our tests of three dioxides."], "caution": "Some of these results are doubtful; see the notes after them.", "structure": {"cell": {"a": 8.312, "c": 7.327}, "sites": [["Li", "18f", 0.3528, 0, 0], ["Am", "3a", 0, 0, 0], ["O", "18h", 0.1234, 0.8766, 0.1465]], "relaxed_in": "r²SCAN", "starting_structure": "a guess, made by putting other elements into another crystal's structure, with its cell estimated from like compounds, by learned potentials and a fit to DFT's volumes"}, "values": {"magnetic_order": "antiferromagnetic", "kind_of_order_is_decided_in_this_method": false, "net_moment_μB_per_formula_unit": 0.0, "site_moments_μB": {"Am": [3.23, -3.23], "O": [0.13, -0.13, 0.09, -0.09]}, "with_spin_orbit": {"sizes_of_spin_moments_μB": {"Am": 2.97}}, "without_it_on_the_same_k_points": {"sizes_of_spin_moments_μB": {"Am": 3.23}}, "list_of_orders_from_another_structure_or_filling": [{"order": "the ground state's order (spins opposed in all of the Am–Am pairs at 5.38 Å and none at 6.82 Å)", "energy_meV_per_magnetic_atom": -4.5}, {"order": "spins opposed in 1/3 of the Am–Am pairs at 5.38 Å and all at 6.82 Å", "energy_meV_per_magnetic_atom": -4.1}, {"order": "spins opposed in 1/3 of the Am–Am pairs at 5.38 Å and none at 6.82 Å", "energy_meV_per_magnetic_atom": -0.5}, {"order": "spins opposed in 2/3 of the Am–Am pairs at 5.38 Å and none at 6.82 Å", "energy_meV_per_magnetic_atom": -0.1}, {"order": "parallel spins", "energy_meV_per_magnetic_atom": 0}]}, "ground_state": {"method": "r²SCAN", "program": "dft", "energy_above_hull_meV_per_atom": 4}, "notes_on_the_results": {"notes": ["By their coarse meshes of k-points, the list's energies can be several meV off.", "The runs in the list of orders had another structure, spin state or filling of the orbitals than the ground state, so their energies don't measure the coupling of its spins.", "The magnetic order is undecided, since the lowest states are too close to rank with confidence. One of them has a net moment of 3.0 μB per formula unit, and the values are for another. Spins are opposed in all of the Am–Am pairs at 5.38 Å and in none at 6.85 Å. The spins form alternating (001) layers, 2.4 Å apart.", "This is the lowest state found from 12 collinear starts. The list's distances and energies, per Am, are from rougher runs with fewer k-points, on one structure close to the final one. With the two compared states relaxed and with the full k-points, this state lies 0.6 meV per Am below parallel spins.", "Parallel spins gain 143 meV per Am on leaving the crystal's symmetry, under which the electrons share a degenerate level's orbitals equally. That comes from filling some of those orbitals rather than others, together with the distortion, and mostly from the filling if the atoms hardly move. The comparison of the orders allows for it.", "Spin–orbit coupling, which the search of orders leaves out, splits an f shell's levels by itself, so the real crystal may gain nothing by distorting.", "A distortion to a lower symmetry strains the crystal by up to 0.4% and shifts atoms by up to 0.01 Å, which is averaged out in the structure that is given."]}}